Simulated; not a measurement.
{"formula": "AgGa6Sn", "space_group": "P-1", "property": "plasma frequency and Fermi velocity", "method": {"name": "r²SCAN", "program": "The DFT code and BoltzTraP2 26.3.1", "known_error": "In our tests on 28 metals, its plasma frequencies missed the measured ones by 13% in the median and were mostly too high, most of all in the magnets Fe and FeSn, at 1.7 and 2.6 times the measured."}, "notes": ["BoltzTraP2 interpolated the bands from 14722 irreducible k-points. The sums over the Fermi surface are at 300 K, without spin–orbit coupling. The plasma frequency is Drude's, unscreened. All electrons are taken to have one mean free path λ, which isn't calculated. Correlations that make electrons heavier are left out.", "The remaining notes are on the crystal's structure and ground state.", "r²SCAN puts grey tin, the reference for Sn, about 0.1 eV per atom too far below white tin, the metal (against the real difference in Mehl et al., arXiv:2010.07168). So a metal's formation energy can be about 0.1 eV too high for each Sn atom, as our fit to measured intermetallics also finds, with a wide scatter. That changes its energy above the hull only where elemental Sn is a competing phase."], "values": {"plasma_frequency_eV": 8.32, "rms_fermi_velocity_1e5_m_per_s": 12.2, "resistivity_times_mean_free_path_1e-16_ohm_m2": 9.19, "lowest_plasma_frequency_eV": 7.35, "highest_plasma_frequency_eV": 9.08, "resistivity_times_mean_free_path_along_best_axis_1e-16_ohm_m2": 7.94, "resistivity_times_mean_free_path_along_worst_axis_1e-16_ohm_m2": 11.6}, "structure": {"cell": {"a": 4.444, "b": 5.49, "c": 6.824, "alpha": 91.43, "beta": 90.91, "gamma": 69.9}, "sites": [["Ag", "1a", 0, 0, 0], ["Ga", "2i", 0.2424, 0.8949, 0.6398], ["Ga", "2i", 0.2794, 0.3716, 0.0996], ["Ga", "2i", 0.4461, 0.773, 0.2635], ["Sn", "1g", 0, 0.5, 0.5]], "relaxed_in": "r²SCAN", "starting_structure": "a calculated one from the Alexandria database"}, "ground_state": {"method": "r²SCAN", "program": "dft", "energy_above_hull_meV_per_atom": 133, "magnetic_order": "none"}, "notes_on_the_results": {"notes": ["The plasma frequency is 9.08 eV at 17° from [110], 8.45 at 25° from [1−10] and 7.35 at 12° from [101], with a root mean square of 8.32. On their own k-mesh, these sums have 0.35 states per eV and atom at the Fermi level.", "The resistivity times λ is 7.94 × 10⁻¹⁶ Ω m² at 17° from [110], 8.75 at 19° from [1−10] and 11.6 at 10° from [101], with a harmonic mean of 9.19."]}, "run_times": {"this_property": ["r²SCAN single point with band energies, 17 runs (8 atoms, 280 k-points): from 12 s (bands at 320 k-points) to 75 s (bands at 2,103 k-points) on 16 vCPUs, summing to 9.2 min.", "BoltzTraP2, band interpolation and Boltzmann transport, 3 runs (8 atoms, 6 bands): from 11 s (242 irreducible k-points) to 20 s (1,837 irreducible k-points) on 4 vCPUs (AMD EPYC), summing to 44 s.", "BoltzTraP2, band interpolation and Boltzmann transport, 2 runs (8 atoms, 6 bands): 59 s (5,306 irreducible k-points) and 13 min (14,722 irreducible k-points) on 32 vCPUs (AMD EPYC).", "Together these used 10 vCPU-hours."]}}